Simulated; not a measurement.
{"formula": "TiRhSi", "space_group": "Pnma", "property": "plasma frequency and Fermi velocity", "method": {"name": "r²SCAN", "program": "The DFT code and BoltzTraP2 26.3.1", "known_error": "In our tests on 28 metals, its plasma frequencies missed the measured ones by 13% in the median and were mostly too high, most of all in the magnets Fe and FeSn, at 1.7 and 2.6 times the measured."}, "notes": ["BoltzTraP2 interpolated the bands from 525 irreducible k-points. The sums over the Fermi surface are at 300 K, without spin–orbit coupling. The plasma frequency is Drude's, unscreened. All electrons are taken to have one mean free path λ, which isn't calculated. Correlations that make electrons heavier are left out."], "caution": "The crystal's structure or ground state is in some doubt; see the notes after the results.", "values": {"plasma_frequency_eV": 2.65, "rms_fermi_velocity_1e5_m_per_s": 2.16, "resistivity_times_mean_free_path_1e-16_ohm_m2": 15.8, "lowest_plasma_frequency_eV": 2.23, "highest_plasma_frequency_eV": 2.99, "resistivity_times_mean_free_path_along_best_axis_1e-16_ohm_m2": 12.8, "resistivity_times_mean_free_path_along_worst_axis_1e-16_ohm_m2": 22.0}, "structure": {"cell": {"a": 6.258, "b": 3.804, "c": 7.222}, "sites": [["Ti", "4c", 0.0238, 0.25, 0.1839], ["Rh", "4c", 0.1515, 0.25, 0.5648], ["Si", "4c", 0.269, 0.25, 0.8797]], "relaxed_in": "r²SCAN", "starting_structure": "a calculated one from the Materials Project"}, "ground_state": {"method": "r²SCAN", "program": "dft", "energy_above_hull_meV_per_atom": 0, "magnetic_order": "none"}, "notes_on_the_results": {"notes": ["The plasma frequency is 2.99 eV along c, 2.68 along b and 2.23 along a, with a root mean square of 2.65.", "The resistivity times λ is 12.8 × 10⁻¹⁶ Ω m² along c, 15.0 along b and 22.0 along a, with a harmonic mean of 15.8.", "The remaining notes are on the crystal's structure and ground state.", "Learned potentials relaxed some other structures of this formula and put them higher, and DFT didn't calculate them, so one may still be lower."]}, "run_times": {"this_property": ["r²SCAN single point with band energies, 5 runs (12 atoms, 240 k-points): from 5 s (bands at 90 k-points) to 31 s (bands at 525 k-points) on 16 vCPUs (AMD EPYC), summing to 70 s.", "BoltzTraP2, band interpolation and Boltzmann transport, 3 runs (12 atoms, 7 bands): from 3 s (90 irreducible k-points) to 4 s (525 irreducible k-points) on 4 vCPUs (Intel Xeon), summing to 10 s.", "Together these used 19 vCPU-minutes."]}}